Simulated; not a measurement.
{"formula": "Sr5Mo2P7", "space_group": "P-1", "property": "electric field gradients and quadrupole couplings", "method": {"name": "r²SCAN+rVV10", "program": "dft", "known_error": "In our tests on 74 crystals, 83 quadrupole couplings of various elements lay typically 10% from the measured ones, and within 25% four times in five, though small ones can be far off."}, "notes": ["The gradients are for atoms at rest. Vzz is the tensor's principal value of largest size. A coupling is the size of eQVzz/h, for the isotope's tabulated quadrupole moment Q (Stone, IAEA, INDC(NDS)-0833, 2021). A site's number counts its element's sites in the structure's order."], "caution": "Some of these results are doubtful; see the notes after them.", "structure": {"cell": {"a": 7.468, "b": 10.514, "c": 10.62, "alpha": 114.59, "beta": 98.94, "gamma": 91.23}, "sites": [["Sr", "2i", 0.0909, 0.2259, 0.0886], ["Sr", "2i", 0.2198, 0.0054, 0.3857], ["Sr", "2i", 0.2267, 0.4062, 0.8431], ["Sr", "2i", 0.3489, 0.5915, 0.3454], ["Sr", "2i", 0.3738, 0.8488, 0.7693], ["Mo", "2i", 0.0757, 0.3656, 0.4772], ["Mo", "2i", 0.3861, 0.7827, 0.0939], ["P", "2i", 0.0792, 0.8071, 0.4983], ["P", "2i", 0.101, 0.5738, 0.6852], ["P", "2i", 0.141, 0.6609, 0.1094], ["P", "2i", 0.2646, 0.9652, 0.0575], ["P", "2i", 0.3409, 0.303, 0.4008], ["P", "2i", 0.421, 0.1331, 0.6963], ["P", "2i", 0.4666, 0.3535, 0.0841]], "relaxed_in": "r²SCAN+rVV10", "starting_structure": "a calculated one from the Alexandria database"}, "values": {"sites": {"Sr1": {"Vzz_1e21_V_per_m2": -5.03, "asymmetry": 0.94, "isotope": "87Sr", "quadrupole_coupling_size_MHz": 37.1, "highest_NQR_line_MHz": 5.72}, "Sr2": {"Vzz_1e21_V_per_m2": 5.62, "asymmetry": 0.61, "isotope": "87Sr", "quadrupole_coupling_size_MHz": 41.4, "highest_NQR_line_MHz": 6.7}, "Sr3": {"Vzz_1e21_V_per_m2": -2.2, "asymmetry": 0.2, "isotope": "87Sr", "quadrupole_coupling_size_MHz": 16.2, "highest_NQR_line_MHz": 2.69}, "Sr4": {"Vzz_1e21_V_per_m2": 3.76, "asymmetry": 0.58, "isotope": "87Sr", "quadrupole_coupling_size_MHz": 27.7, "highest_NQR_line_MHz": 4.49}, "Sr5": {"Vzz_1e21_V_per_m2": 1.86, "asymmetry": 0.96, "isotope": "87Sr", "quadrupole_coupling_size_MHz": 13.7, "highest_NQR_line_MHz": 2.11}, "Mo1": {"Vzz_1e21_V_per_m2": 7.91, "asymmetry": 0.72, "Vzz_axis": "at 35° to its shortest bond (to P)", "isotope": "95Mo", "quadrupole_coupling_size_MHz": 4.21, "highest_NQR_line_MHz": 1.17}, "Mo2": {"Vzz_1e21_V_per_m2": 2.71, "asymmetry": 0.95, "Vzz_axis": "at 71° to its shortest bond (to P)", "isotope": "95Mo", "quadrupole_coupling_size_MHz": 1.44, "highest_NQR_line_MHz": 0.384}, "P1": {"Vzz_1e21_V_per_m2": 5.42, "asymmetry": 0.85}, "P2": {"Vzz_1e21_V_per_m2": 4.55, "asymmetry": 0.85}, "P3": {"Vzz_1e21_V_per_m2": 3.25, "asymmetry": 0.97}, "P4": {"Vzz_1e21_V_per_m2": -2.7, "asymmetry": 0.39}, "P5": {"Vzz_1e21_V_per_m2": -4.55, "asymmetry": 0.61}, "P6": {"Vzz_1e21_V_per_m2": -4.65, "asymmetry": 0.71}, "P7": {"Vzz_1e21_V_per_m2": 2.21, "asymmetry": 0.85}}}, "ground_state": {"method": "r²SCAN+rVV10", "program": "dft", "energy_above_hull_meV_per_atom": 99, "magnetic_order": "none"}, "notes_on_the_results": {"notes": ["By Löwdin's projections, Mo1's d orbitals hold 5.22 electrons, and dxy + dx²−y² − (dxz + dyz)/2 − dz² is +0.28, with z along the axis of Vzz; Mo2's d orbitals hold 5.12 electrons, and dxy + dx²−y² − (dxz + dyz)/2 − dz² is +0.04, with z along the axis of Vzz. These counts move charge from anions to cations, so they compare only between sites with like neighbours, and to about 0.03 electron. A positive imbalance makes Vzz more positive, but uneven p orbitals, which aren't counted, often outweigh it.", "Where the asymmetry is near 1, Vzz's sign and axis say little.", "The remaining notes are on the crystal's structure and ground state.", "At its size, the gap in r²SCAN+rVV10 is typically 20 to 40% too narrow, by our tests, and can be under half the real one."]}, "run_times": {"this_property": ["r²SCAN+rVV10 single point with electric field gradients (28 atoms, 60 k-points): 29 s on 16 vCPUs (AMD EPYC).", "r²SCAN+rVV10 single point (28 atoms, 60 k-points): 42 s on 16 vCPUs (AMD EPYC).", "Together these used 19 vCPU-minutes."]}}